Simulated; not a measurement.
{"formula": "Mg8Al", "space_group": "I4/mmm", "property": "plasma frequency and Fermi velocity", "method": {"name": "r²SCAN", "program": "The DFT code and BoltzTraP2 26.3.1", "known_error": "In our tests on 28 metals, its plasma frequencies missed the measured ones by 13% in the median and were mostly too high, most of all in the magnets Fe and FeSn, at 1.7 and 2.6 times the measured."}, "notes": ["BoltzTraP2 interpolated the bands from 1851 irreducible k-points. The sums over the Fermi surface are at 300 K, without spin–orbit coupling. The plasma frequency is Drude's, unscreened. All electrons are taken to have one mean free path λ, which isn't calculated. Correlations that make electrons heavier are left out."], "values": {"plasma_frequency_eV": 6.93, "rms_fermi_velocity_1e5_m_per_s": 10.7, "resistivity_times_mean_free_path_1e-16_ohm_m2": 11.6, "lowest_plasma_frequency_eV": 6.86, "highest_plasma_frequency_eV": 7.07, "resistivity_times_mean_free_path_along_best_axis_1e-16_ohm_m2": 11.2, "resistivity_times_mean_free_path_along_worst_axis_1e-16_ohm_m2": 11.9}, "structure": {"cell": {"a": 9.404, "c": 4.436}, "sites": [["Mg", "8h", 0.3379, 0.3379, 0], ["Mg", "8i", 0.3282, 0, 0], ["Al", "2a", 0, 0, 0]], "relaxed_in": "r²SCAN", "starting_structure": "a calculated one from the Alexandria database"}, "ground_state": {"method": "r²SCAN", "program": "dft", "energy_above_hull_meV_per_atom": 21, "magnetic_order": "none"}, "notes_on_the_results": {"notes": ["The plasma frequency is 6.86 eV in the ab plane and 7.07 along c, with a root mean square of 6.93. On their own k-mesh, these sums have 0.35 states per eV and atom at the Fermi level.", "The resistivity times λ is 11.9 × 10⁻¹⁶ Ω m² in the ab plane and 11.2 along c, with a harmonic mean of 11.6."]}, "run_times": {"this_property": ["r²SCAN single point with band energies (9 atoms, 320 k-points, bands at 48 k-points): 13 s on 4 vCPUs (AMD EPYC).", "r²SCAN single point with band energies, 8 runs (9 atoms, 320 k-points): from 8 s (bands at 110 k-points) to 26 s (bands at 1,851 k-points) on 16 vCPUs (AMD EPYC), summing to 93 s.", "BoltzTraP2, band interpolation and Boltzmann transport, 5 runs (9 atoms, 8 bands): from 12 s (48 irreducible k-points) to 39 s (1,851 irreducible k-points) on 4 vCPUs (AMD EPYC), summing to 94 s.", "Together these used 32 vCPU-minutes."]}}